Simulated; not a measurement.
{"formula": "Cu15Nb2V3S20", "space_group": "P-42m", "property": "spin–orbit splittings at the band edges", "method": {"name": "r²SCAN with spin–orbit coupling", "program": "dft", "known_error": "In our tests on 11 semiconductors with no atom heavier than tellurium, r²SCAN's split-off energies were typically 5% under the measured ones (in Carrier and Wei, arXiv:cond-mat/0403409), while its gaps are usually too narrow, and its spin splittings have had only one test against measurement (Sakano et al., arXiv:1205.3005)."}, "notes": ["The bands, and so the gap, were made self-consistent with spin–orbit coupling, with no atom moved.", "The remaining notes are on the crystal's structure and ground state.", "r²SCAN puts Cu's and Ag's filled d levels too high, so such a compound's gap is typically 0.6 to 1.1 eV too narrow, and can close."], "structure": {"cell": {"a": 5.422, "c": 27.085}, "sites": [["Cu", "1a", 0, 0, 0], ["Cu", "2f", 0.5, 0, 0.5], ["Cu", "2g", 0, 0, 0.2034], ["Cu", "2g", 0, 0, 0.4011], ["Cu", "4m", 0, 0.5, 0.1015], ["Cu", "4m", 0, 0.5, 0.302], ["Nb", "2g", 0, 0, 0.1016], ["V", "1c", 0, 0, 0.5], ["V", "2g", 0, 0, 0.3021], ["S", "4n", 0.2351, 0.2351, 0.2553], ["S", "4n", 0.2353, 0.2353, 0.4533], ["S", "4n", 0.2353, 0.2353, 0.6512], ["S", "4n", 0.245, 0.245, 0.0519], ["S", "4n", 0.2454, 0.2454, 0.8489]], "relaxed_in": "r²SCAN", "starting_structure": "a calculated one from the Materials Project"}, "values": {"r²SCAN_gap_without_the_coupling_eV": 1.21, "r²SCAN_gap_with_the_coupling_eV": 1.19, "valence_top_at": "A", "conduction_bottom_at": "Γ", "valence_spin_splitting_meV": 0, "valence_spin_splitting_coefficient_α_eV_Å": "under 0.05", "conduction_spin_splitting_meV": 0, "conduction_spin_splitting_coefficient_α_eV_Å": "under 0.05"}, "ground_state": {"method": "r²SCAN", "program": "dft", "energy_above_hull_meV_per_atom": 1, "magnetic_order": "none"}, "notes_on_the_results": {"notes": ["Without the coupling, neither edge is a threefold level that lies clear of the other bands, so no split-off energy is given.", "Spins at the valence edge: the band's two branches lie within 1 meV of each other. Near A they have no splitting that is linear in k, or one with a coefficient under 0.05 eV Å. The fit gives about 0.014, which is too small to be resolved here.", "Spins at the conduction edge: the band's two branches lie within 1 meV of each other. Near Γ they have no splitting that is linear in k, or one with a coefficient under 0.05 eV Å. The fit gives about 0.037, which is too small to be resolved here."]}, "run_times": {"this_property": ["r²SCAN+SOC single point with band energies (40 atoms, 25 k-points, with a search for the band edges over many further k-points): 3.5 min on 16 vCPUs (AMD EPYC)."]}}